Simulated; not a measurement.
{"formula": "Sc8PTe4S3", "space_group": "R-3m", "property": "relaxed structure and formation energy", "method": {"name": "r²SCAN", "program": "dft", "known_error": "On compounds other than oxides and halides in our tests, it missed measured formation enthalpies by 0.06 eV per atom and volumes by 1.6% on average. Its competing phases and elements may have used any of our builds. Put on one zero, their energies agreed within 0.13 meV per atom in nine of ten, but about one magnetic run in fifty ended in another state."}, "notes": ["A learned potential took the relaxation's first steps, and DFT finished it. No distortion of lower symmetry was looked for, except any that an order of spins or orbitals brings, so the crystal may be unstable against one.", "The values with spin–orbit coupling rest on a further run, with no atom moved. All the others leave it out.", "The hull is built from a list of measured and predicted phases of these elements, in the same method. Most of those were relaxed by a learned potential and then loosely by DFT, which in a few left the potential's cell as it was.", "In our tests the cohesive energies of 22 transition metals missed by 0.4 eV per atom on average, and a compound carries its elements' errors in proportion.", "The states at the Fermi level are averaged over about 0.1 eV.", "A label such as Sc1 counts that element's sites, in the structure's order.", "The formation energy is relative to hcp Sc (ferromagnetic in r²SCAN, unlike the real metal; the moments lower that metal by about 40 meV per Sc atom), black P (measured enthalpies usually start from red P or else from white P, which lies higher), trigonal Te and orthorhombic S₈.", "Our list of phases has no other structure of this formula, so none was compared."], "values": {"formation_energy_eV_per_atom": -1.681, "energy_above_hull_meV_per_atom": 42, "cohesive_energy_eV_per_atom": 5.03, "band_gap_eV": 0.0, "states_at_fermi_level_per_eV_per_atom": 0.36, "unenhanced_sommerfeld_coefficient_mJ_per_K2_per_mol_of_atoms": 0.86, "density_g_per_cm3": 4.82, "volume_Å3_per_atom": 21.45, "magnetic_order": "none", "formation_energy_with_spin_orbit_eV_per_atom": -1.676, "band_gap_with_spin_orbit_eV": 0.0, "states_at_fermi_level_with_spin_orbit_per_eV_per_atom": 0.36, "dimensions_of_bonding": 3, "is_polar": false, "nearest_neighbours_Å": {"Sc–P": 2.58, "Sc–S": 2.6, "Sc–Te": 2.98}, "neighbours": {"Sc1": "3 S at 2.60 Å, 3 Te at 2.99 Å and 3 Sc at 3.48 Å [ScS₃Te₃ octahedron, angles 81 to 97°]", "Sc2": "1 P at 2.58 Å, 2 S at 2.61 Å, 3 Te (2 at 2.98 and 1 at 3.00 Å) and 3 Sc (2 at 3.45 and 1 at 3.48 Å) [ScPS₂Te₃ octahedron, angles 81 to 97°]", "P": "6 Sc at 2.58 Å", "Te1": "6 Sc at 3.00 Å", "Te2": "6 Sc (4 at 2.98 and 2 at 2.99 Å)", "S": "6 Sc (2 at 2.60 and 4 at 2.61 Å)"}, "lowest_mixture_of_other_formulas": [{"formula": "Sc2TeS", "space_group": "P6_3/mmc", "share_of_atoms": 0.75, "formation_energy_eV_per_atom": -1.759, "structure_is_by_analogy": true}, {"formula": "Sc2PTe", "space_group": "P6_3/mmc", "share_of_atoms": 0.25, "formation_energy_eV_per_atom": -1.615, "structure_is_by_analogy": true}], "energy_above_that_mixture_meV_per_atom": 42}, "structure": {"cell": {"a": 7.753, "c": 19.781}, "sites": [["Sc", "6c", 0, 0, 0.2668], ["Sc", "18h", 0.1648, 0.8352, 0.0668], ["P", "3a", 0, 0, 0], ["Te", "3b", 0, 0, 0.5], ["Te", "9d", 0.5, 0, 0.5], ["S", "9e", 0.5, 0, 0]], "relaxed_in": "r²SCAN", "before_relaxation": {"source": "a calculated one from the Alexandria database", "space_group": "R-3m", "cell": {"a": 7.766, "c": 19.786}, "sites": [["Sc", "6c", 0, 0, 0.267], ["Sc", "18h", 0.165, 0.835, 0.0667], ["P", "3a", 0, 0, 0], ["Te", "3b", 0, 0, 0.5], ["Te", "9d", 0.5, 0, 0.5], ["S", "9e", 0.5, 0, 0]]}}, "notes_on_the_results": {"notes": ["Through its 3 Te and 3 S, Sc1 shares edges with 12 Sc, and corners with 6 Sc (Sc–S/Te–Sc 180°). Through its 1 P, 3 Te and 2 S, Sc2 shares edges with 12 Sc, and corners with 6 Sc (Sc–P/S/Te–Sc 180°).", "No lower state came from starting with parallel spins."]}, "run_times": {"relaxation_and_ground_state": ["The learned potential PET-MAD, first guess at the structure, which DFT may not use (16 atoms): 15 s on 4 vCPUs (AMD EPYC).", "r²SCAN single point, 4 runs (16 atoms): from 11 s (100 k-points, light settings) to 22 s (100 k-points, spin-polarised, light settings) on 4 vCPUs (AMD EPYC), summing to 64 s.", "r²SCAN single point (16 atoms, 9×9×9 k-mesh): 15 s on 16 vCPUs (AMD EPYC).", "r²SCAN relaxation (16 atoms, 5×5×5 k-mesh, 5 steps): 11 s on 16 vCPUs (AMD EPYC).", "r²SCAN single point with band energies (16 atoms, 5×5×5 k-mesh, bands at 90 k-points): 18 s on 16 vCPUs (AMD EPYC).", "r²SCAN single point with density of states (16 atoms, 4×4×4 k-mesh, 8×8×8 k-mesh for the density of states): 14 s on 16 vCPUs (AMD EPYC).", "r²SCAN+SOC single point with density of states (16 atoms, 4×4×4 k-mesh, 8×8×8 k-mesh for the density of states): 35 s on 16 vCPUs (AMD EPYC).", "Together these used 30 vCPU-minutes."]}}